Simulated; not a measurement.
{"formula": "TbEr(PO4)2", "space_group": "I-4m2", "property": "effective masses", "method": {"name": "r²SCAN without spin–orbit coupling or phonons, as the bare bands' conductivity masses, averaged over each edge's carriers at 300 K", "program": "Our DFT code and BoltzTraP2 26.3.1"}, "notes": ["A carrier's mass is the harmonic mean over directions.", "The distance to the next band is the least at one k-point, among the states within 0.1 eV of the edge.", "Real 4f levels, which are left out, can lie within the gap, and then take the place of a band edge.", "Coordinates of k are in the reciprocal axes of the conventional cell.", "The remaining notes are on the crystal's structure and ground state.", "Tb and Er are calculated as trivalent, with their 4f electrons held in the core, so those moments and levels are left out. Their PAW files are pslibrary's, regenerated with an added f projector that was set by agreement with VASP.", "Tb's filled 4f level can really lie above the anions' bands, and narrow the gap greatly.", "The gap in r²SCAN is usually too narrow, unless a real 4f level lies inside it."], "caution": "Some of these results are doubtful; see the notes after them.", "structure": {"cell": {"a": 6.881, "c": 6.007}, "sites": [["Tb", "2a", 0, 0, 0], ["Er", "2c", 0, 0.5, 0.25], ["P", "2b", 0, 0, 0.5], ["P", "2d", 0, 0.5, 0.75], ["O", "8i", 0.1762, 0, 0.6587], ["O", "8i", 0.326, 0, 0.0889]], "relaxed_in": "r²SCAN", "starting_structure": "a guess, made by putting other elements into another crystal's structure, and relaxing or resizing it with learned potentials"}, "values": {"electron_mass_mₑ": 1.6, "electron_masses_by_direction_mₑ": {"in the ab plane": 1.5, "along c": 2.0}, "electron_density_of_states_mass_mₑ": 3.9, "effective_density_of_conduction_states_at_300_K_per_cm3": 2e+20, "conduction_bottom_at": "near k = (0.36, 0.36, 0)", "distance_to_the_next_conduction_band_eV": 0.07, "hole_mass_mₑ": 3.1, "hole_masses_by_direction_mₑ": {"in the ab plane": 2.4, "along c": 8.3}, "hole_density_of_states_mass_mₑ": 4.2, "effective_density_of_valence_states_at_300_K_per_cm3": 2.2e+20, "valence_top_at": "Γ", "distance_to_the_next_valence_band_eV": 0.05}, "ground_state": {"method": "r²SCAN", "program": "our DFT code", "energy_above_hull_meV_per_atom": 2, "magnetic_order_without_4f_moments": "none"}, "notes_on_the_results": {"notes": ["HSE06 puts the conduction bottom at Γ, so the electrons' masses may differ from these."], "on_the_method": {"known_error": "We have no test on bands as narrow as its holes', whose masses depend strongly on the functional, and whose real carriers often hop as small polarons."}}, "run_times": {"this_property": ["Our DFT code, r²SCAN single point with band energies, 3 runs (12 atoms, 4×4×4 k-mesh): from 5 s (bands at 1 k-point) to 12 s (bands at 56 k-points) on 4 vCPUs (Intel Xeon), summing to 28 s.", "Our DFT code, r²SCAN single point with band energies, 4 runs (12 atoms, 4×4×4 k-mesh): from 11 s (bands at 251 k-points) to 17 s (bands at 320 k-points) on 16 vCPUs (Intel Xeon), summing to 54 s.", "BoltzTraP2, band interpolation and Boltzmann transport (12 atoms, 5 bands, 538 irreducible k-points): 17 s on 4 vCPUs (AMD EPYC).", "Together these used 17 vCPU-minutes."]}}